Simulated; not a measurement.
{"step": "Ti(CH3CH(CH3)O)3(NH3)* → Ti(CH3CH(CH3)O)2(NH3)* + CH3CH(CH3)O*", "face": "TiN(100)", "about": "Part of a network of reactions for the thermal atomic layer deposition of TiN on itself. The slab was cut from the crystal at rev-vdW-DF2's lattice (a = 4.230 Å), and is 6.4 Å thick, with its lowest 50% of atoms held and N and Ti outermost. In rev-vdW-DF2 it had the lowest surface energy of 6 endings with the film's own formula, of 6 low-index faces that aren't polar, each in its smallest cell. In rev-vdW-DF2's tests of this slab with Cl, CO and an adatom, a finer k-mesh than the energies' moved an energy of adsorption by up to 0.03 eV (1.4%), a wider cell (where the site was the same) by 0.010 eV (0.5%), and more held layers by 0.12 eV (6.2%), where the percentages are of those energies' mean size. Its low work function can bring the program's warning of density in the vacuum, but 7.5 Å more vacuum moved the energies of NH₃, NH₂ and Br by under 0.001 eV (0.1% of their binding). Vibrations are taken on a rigid slab, so by the reduced mass the stretch of a bond to one of its N, other than H's, can be a quarter or more too low.", "method": "Plane-wave PAW DFT in our DFT code. rev-vdW-DF2 made the structures and vibrations, from starts that learned potentials proposed, and r²SCAN+rVV10, optB88-vdW and RPBE are single points on those structures. optB88-vdW is close kin to rev-vdW-DF2, so their agreement shows little, and RPBE has no dispersion, so it binds large fragments too weakly. A star marks what is adsorbed. Each fragment is alone in its cell on a clean face, where a film that grows is crowded and rough. Energies are electronic, with no zero-point energy unless they say so. The slab is Ti60N60, with its lowest 60 atoms held, in a cell of 1.34 nm² by 25 Å, with a dipole correction. Its k-mesh is 2×2 shifted for structures and 2×2 shifted for energies, which are extrapolated from a Gaussian smearing of 0.2 eV. Each energy had a search for lower electronic states. rev-vdW-DF2's also tested for a magnet, and the other methods have spin only where it found one. Wavenumbers are with the slab held still, so by the reduced mass the stretch of a bond to one of its atoms is too low, by up to about half where that atom is much the lighter. Reactants and products are each at their lowest found, and apart, from runs that aren't among those timed here. Atoms count as bonded within 1.22 times the sum of their covalent radii plus 0.1 Å, and hollows of different stacking aren't told apart.", "search": "The learned potential PET-MAD began 18 scans and 40 guesses with the bonds half made, and refined the lowest, which it also tried at 24 other places. Another learned potential climbed from 32 copies of the lowest tops. DFT tried 3 of the lowest paths, and a lower one may exist. Moves between sites and conformers are taken to be faster than the step. One calculator jumped between all these structures, which is the likely cause of any warning on its trajectory's energy.", "known_errors": ["Against 15 barriers of small molecules on Ru, Rh, Ir and NiAl, derived from measurements (three are those of functionals that match molecular beams, one of them RPBE), the mean absolute error was 0.41 eV (46% of the mean size) in rev-vdW-DF2, 0.50 (55%) in r²SCAN+rVV10, 0.35 (39%) in optB88-vdW and 0.16 (18%) in RPBE. On average rev-vdW-DF2 put the 7 from the gas 0.56 eV (77%) too low, the 5 splittings on the surface 0.29 eV (31%) too low and the 3 recombinations 0.28 eV (22%) too high. In rev-vdW-DF2, 29 differences between them of over 0.2 eV (0.87 on average) were 58% off, and 86% had the right sign. So rev-vdW-DF2 missed our pass mark (0.2 eV and 25%, with differences under 50% off and 85% right in sign). RPBE met it. Trends between faces are barely tested. No measured case had a halogen, a precursor or a large ligand, or was on Mo or a silicide.", "In all 26 whole reactions that were checked against tabulated enthalpies (of metal halides, carbonyls and RuO₄), all four methods put the way from the gaseous precursor to the film too far uphill, by a mean 1.6 to 1.9 eV a molecule (47% to 57% of the mean size). Their spread doesn't show this error, and how it's shared among the steps is unknown.", "A random 162 steps were searched again on PET-MAD alone, about three times as hard and from another seed. In rev-vdW-DF2 its top was over 0.1 eV lower (about 14% of a typical barrier) in 24, and that much higher in 11. Only 10 of the lower ones were converged saddles that lead to the products, and those were at most 0.5 eV lower.", "As a test of the program alone, VASP made r²SCAN+rVV10 single points on the same structures for 1099 steps of smaller fragments without spin. Its barriers differed from our DFT code's by a mean 0.004 eV (0.6% of their mean size), and by at most 0.03."], "outcome": "The top is a saddle that was converged on DFT's forces, with a negative curvature along its mode. DFT relaxations from its two sides gave the structures before and after it. Those could stop at 0.05 eV/Å, so either may be a shelf and no true minimum.", "top_above_the_reactants_eV": {"rev-vdW-DF2": 1.37, "r²SCAN+rVV10": 1.36, "optB88-vdW": 1.34, "RPBE": 1.23, "range": "0.14 eV, 11% of their mean size (0.03 eV without RPBE)"}, "reaction_energy_eV": {"rev-vdW-DF2": 0.95, "r²SCAN+rVV10": 0.96, "optB88-vdW": 0.99, "RPBE": 0.21, "range": "0.78 eV, 100% of their mean size (0.04 eV without RPBE)", "signs": "agree"}, "rates": {"about": "By transition-state theory, at kT/h over the highest in free energy of the top and the two sides, with no tunnelling, diffusion or count of equivalent paths. Where two fragments meet, a constant is per site, and is to be multiplied by both coverages. The adsorbate's atoms vibrate harmonically on a rigid slab, with imaginary modes and those under 50 cm⁻¹ raised to that, which understates the entropy of what is loosely bound.", "°C": [200, 300, 400], "forward": {"rev-vdW-DF2_zero_point_change_to_the_top_eV": -0.04, "rev-vdW-DF2_prefactor_over_the_top_at_300_°C_per_s": "9.6e+12", "log10_rate_constant_per_s": {"rev-vdW-DF2": [-1.3, 1.2, 3.0], "r²SCAN+rVV10": [-1.1, 1.4, 3.1], "optB88-vdW": [-1.0, 1.5, 3.2], "RPBE": [0.2, 2.5, 4.0], "range": [1.5, 1.3, 1.0], "range_without_RPBE": [0.3, 0.3, 0.2]}}, "backward": {"rev-vdW-DF2_zero_point_change_to_the_top_eV": 0.0, "rev-vdW-DF2_prefactor_over_the_top_at_300_°C_per_s": "2.3e+11", "log10_rate_constant_per_s": {"rev-vdW-DF2": [6.8, 7.6, 8.2], "r²SCAN+rVV10": [7.1, 7.9, 8.4], "optB88-vdW": [7.6, 8.2, 8.7], "RPBE": [0.6, 2.4, 3.7], "range": [7.0, 5.8, 5.0], "range_without_RPBE": [0.8, 0.6, 0.5]}}}, "in_rev-vdW-DF2": {"apart": {"Ti(CH3CH(CH3)O)3(NH3)*": "Ti to 1 N and 4 Ti; O to 1 Ti (×3)", "Ti(CH3CH(CH3)O)2(NH3)*": "Ti to 1 N and 4 Ti; O to 1 Ti (×2)", "CH3CH(CH3)O*": "O to 1 Ti"}, "along_the_path": {"before": {"eV_against_the_top_on_the_structures_mesh": -1.38, "parting_Ti1–O23_Å": 1.97, "bonded": "Ti to 1 N and 4 Ti; O to 1 Ti (×3)"}, "top": {"eV_against_the_top_on_the_structures_mesh": 0.0, "parting_Ti1–O23_Å": 3.44, "bonded": "Ti to 1 N and 4 Ti; O to 1 Ti (×2); O to 2 Ti"}, "after": {"eV_against_the_top_on_the_structures_mesh": -0.6, "parting_Ti1–O23_Å": 4.91, "bonded": "Ti to 1 N and 4 Ti; O to 1 Ti (×3)"}}, "at_the_top": {"bonds_to_the_slab_Å": {"Ti1–N(s)": [1.92], "Ti1–Ti(s)": [2.82, 2.92, 2.93, 3.15], "O12–Ti(s)": [2.14], "O23–Ti(s)": [2.18, 2.49], "O34–Ti(s)": [2.16]}, "own_bonds_Å": {"C2–C6": 1.53, "C6–C8": 1.53, "Ti1–O12": 1.95, "C6–O12": 1.43, "C13–C17": 1.53, "C17–C19": 1.53, "C17–O23": 1.4, "C24–C28": 1.53, "C28–C30": 1.53, "Ti1–O34": 1.96, "C28–O34": 1.42, "Ti1–N35": 2.28}, "bader_charge_e": -0.65, "bader_charges_e": {"Ti1": 1.47, "C2": -0.01, "C6": 0.54, "C8": 0.02, "O12": -1.18, "C13": 0.01, "C17": 0.57, "C19": 0.01, "O23": -1.14, "C24": 0.02, "C28": 0.54, "C30": 0.01, "O34": -1.19, "N35": -1.08}, "work_function_eV": {"clean": 3.18, "with_it": 2.32}, "d_band_centre_of_the_bonded_atoms_when_clean_eV": 0.79, "largest_move_of_a_slab_atom_Å": 0.22, "wavenumbers_cm-1": "64i 42 56 60 68 74 86 93 98 100 112 118 122 134 137 165 171 180 206 231 232 237 245 253 266 273 294 307 309 323 381 383 414 420 428 435 445 467 501 522 543 569 809 821 825 884 890 895 898 900 908 944 947 953 1097 1100 1101 1102 1105 1109 1130 1139 1148 1151 1280 1299 1304 1305 1320 1322 1325 1325 1326 1340 1342 1344 1410 1414 1419 1424 1427 1429 1432 1438 1441 1448 1458 1468 1569 1596 2691 2824 2826 2890 2910 2911 2915 2915 2919 2966 2977 2978 2978 2982 2984 2986 2987 2997 3001 3005 3020 3297 3416 3449", "structure_Å": "Ti1 0.00 0.00 1.94; C2 3.35 2.19 3.01; H3 3.85 2.46 3.95; H4 3.65 2.95 2.26; H5 3.67 1.19 2.69; C6 1.83 2.21 3.19; H7 1.60 1.63 4.11; C8 1.28 3.62 3.35; H9 1.56 4.23 2.48; H10 0.19 3.63 3.44; H11 1.71 4.11 4.25; O12 1.18 1.55 2.11; C13 4.96 -1.75 3.38; H14 5.72 -1.84 2.59; H15 5.17 -2.52 4.15; H16 5.08 -0.75 3.84; C17 3.55 -1.89 2.81; H18 3.47 -2.92 2.36; C19 2.50 -1.80 3.92; H20 2.58 -0.83 4.44; H21 2.61 -2.61 4.66; H22 1.49 -1.87 3.48; O23 3.31 -0.92 1.83; C24 -2.79 -2.67 3.24; H25 -3.14 -3.16 4.16; H26 -3.15 -3.26 2.39; H27 -3.24 -1.66 3.19; C28 -1.26 -2.59 3.22; H29 -0.92 -2.11 4.16; C30 -0.63 -3.98 3.16; H31 0.46 -3.91 3.02; H32 -0.84 -4.54 4.08; H33 -1.07 -4.56 2.32; O34 -0.82 -1.77 2.14; N35 -1.05 0.65 3.86; H36 -2.02 0.35 3.78; H37 -1.05 1.68 3.88; H38 -0.69 0.32 4.77; Ti(s) -0.89 -2.01 0.00; Ti(s) 2.16 -1.26 0.02; Ti(s) -1.70 0.99 -0.07; Ti(s) 1.32 1.72 -0.02; N(s) 0.22 -0.14 0.03; Ti(s) 4.88 -0.52 -0.06"}}, "notes": ["Whatever has over nine atoms other than H is in a wider cell than the rest. Each energy is taken against its own cell's clean slab."], "run_times": ["a search for a fragment's poses with the learned potential PET-MAD (158 atoms): 1,637 s on 16 vCPUs (AMD EPYC).", "a search for a step's saddles with the learned potential PET-MAD (158 atoms): 3,009 s on 16 vCPUs (AMD EPYC).", "rev-vdW-DF2 search for a saddle and its ends in our DFT code, with the learned potential PET-MAD choosing the steps (158 atoms): 2,548 s on 16 vCPUs (AMD EPYC).", "rev-vdW-DF2 relaxation of a slab in our DFT code (120 atoms): 53 s on 16 vCPUs (AMD EPYC).", "rev-vdW-DF2 single point on a slab in our DFT code, with a search for lower electronic states, 3 runs (120 to 158 atoms): 85 to 949 s each on 16 vCPUs (AMD EPYC, Intel Xeon).", "r²SCAN+rVV10 single point on a slab in our DFT code, with a search for lower electronic states, 2 runs (120 to 158 atoms): 296 to 297 s each on 16 vCPUs (Intel Xeon).", "optB88-vdW single point on a slab in our DFT code, with a search for lower electronic states, 2 runs (120 to 158 atoms): 63 to 88 s each on 16 vCPUs (AMD EPYC).", "RPBE single point on a slab in our DFT code, with a search for lower electronic states, 2 runs (120 to 158 atoms): 45 to 47 s each on 16 vCPUs (AMD EPYC, Intel Xeon).", "searches for saddles and their ends with a learned potential, and not DFT (158 atoms): 30 s on one shared H100.", "rev-vdW-DF2 force constants of an adsorbate by finite differences in our DFT code, 7 runs (158 atoms): 742 to 1,890 s each on 16 vCPUs (AMD EPYC, Intel Xeon)."]}